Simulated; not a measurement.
{"formula": "Ca4AuZn2", "space_group": "I4/mmm", "property": "plasma frequency and Fermi velocity", "method": {"name": "r²SCAN", "program": "The DFT code and BoltzTraP2 26.3.1", "known_error": "In our tests on 28 metals, its plasma frequencies missed the measured ones by 13% in the median and were mostly too high, most of all in the magnets Fe and FeSn, at 1.7 and 2.6 times the measured."}, "notes": ["BoltzTraP2 interpolated the bands from 364 irreducible k-points. The sums over the Fermi surface are at 300 K, without spin–orbit coupling. The plasma frequency is Drude's, unscreened. All electrons are taken to have one mean free path λ, which isn't calculated. Correlations that make electrons heavier are left out.", "These are the figures of the magnetic order that is given, and can change much with that order."], "caution": "The crystal's structure or ground state is in some doubt; see the notes after the results.", "structure": {"cell": {"a": 7.316, "c": 7.204}, "sites": [["Ca", "8f", 0.25, 0.25, 0.25], ["Au", "2a", 0, 0, 0], ["Zn", "4c", 0, 0.5, 0]], "relaxed_in": "r²SCAN", "starting_structure": "a calculated one from the Alexandria database"}, "values": {"plasma_frequency_eV": 3.97, "rms_fermi_velocity_1e5_m_per_s": 5.21, "resistivity_times_mean_free_path_1e-16_ohm_m2": 18.1, "lowest_plasma_frequency_eV": 3.8, "highest_plasma_frequency_eV": 4.28, "resistivity_times_mean_free_path_along_best_axis_1e-16_ohm_m2": 16.9, "resistivity_times_mean_free_path_along_worst_axis_1e-16_ohm_m2": 18.8}, "ground_state": {"method": "r²SCAN", "program": "dft", "energy_above_hull_meV_per_atom": 101, "magnetic_order": "antiferromagnetic"}, "notes_on_the_results": {"notes": ["The plasma frequency is 3.80 eV in the ab plane and 4.28 along c, with a root mean square of 3.97. On their own k-mesh, these sums have 0.61 states per eV and atom at the Fermi level.", "The resistivity times λ is 18.8 × 10⁻¹⁶ Ω m² in the ab plane and 16.9 along c, with a harmonic mean of 18.1.", "The remaining notes are on the crystal's structure and ground state.", "Only some starts reach its moments, and DFT often gives such a metal moments that the real one lacks, so this one's may not be real."]}, "run_times": {"this_property": ["r²SCAN single point with band energies, 7 runs (14 atoms, 256 k-points, spin-polarised): from 20 s (bands at 30 k-points) to 93 s (bands at 320 k-points) on 16 vCPUs, summing to 6.5 min.", "BoltzTraP2, band interpolation and Boltzmann transport, 4 runs (14 atoms, 20 bands): from 10 s (30 irreducible k-points) to 15 s (364 irreducible k-points) on 4 vCPUs (Intel Xeon), summing to 46 s.", "Together these used 1.8 vCPU-hours."]}}